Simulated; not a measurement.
{"formula": "Pd2SbTe", "space_group": "P-6m2", "property": "relaxed structure and formation energy", "method": {"name": "r²SCAN", "program": "dft", "known_error": "On compounds other than oxides and halides in our tests, it missed measured formation enthalpies by 0.06 eV per atom and volumes by 1.6% on average. Its competing phases and elements may have used any of our builds. Put on one zero, their energies agreed within 0.13 meV per atom in nine of ten, but about one magnetic run in fifty ended in another state."}, "notes": ["A learned potential took the relaxation's first steps, and DFT finished it. No distortion of lower symmetry was looked for, except any that an order of spins or orbitals brings, so the crystal may be unstable against one.", "The values with spin–orbit coupling rest on a further run, with no atom moved. All the others leave it out.", "The hull is built from a list of measured and predicted phases of these elements, in the same method. Most of those were relaxed by a learned potential and then loosely by DFT, which in a few left the potential's cell as it was.", "In our tests the cohesive energies of 22 transition metals missed by 0.4 eV per atom on average, and a compound carries its elements' errors in proportion.", "The states at the Fermi level are averaged over about 0.1 eV.", "The formation energy is relative to fcc Pd (ferromagnetic in r²SCAN, unlike the real metal; the moments lower that metal by about 10 meV per Pd atom), rhombohedral Sb and trigonal Te.", "Our list of phases has no other structure of this formula, so none was compared.", "The relaxed crystal is itself among the listed phases, one from the Materials Project."], "structure": {"cell": {"a": 4.153, "c": 5.693}, "sites": [["Pd", "2g", 0, 0, 0.2437], ["Sb", "1c", "1/3", "2/3", 0], ["Te", "1f", "2/3", "1/3", 0.5]], "relaxed_in": "r²SCAN", "before_relaxation": {"source": "a calculated one from the Materials Project", "space_group": "P-6m2", "cell": {"a": 4.155, "c": 5.7}, "sites": [["Pd", "2g", 0, 0, 0.2437], ["Sb", "1c", "1/3", "2/3", 0], ["Te", "1f", "2/3", "1/3", 0.5]]}}, "values": {"formation_energy_eV_per_atom": -0.398, "energy_above_hull_meV_per_atom": 7, "cohesive_energy_eV_per_atom": 3.65, "band_gap_eV": 0.0, "states_at_fermi_level_per_eV_per_atom": 0.49, "unenhanced_sommerfeld_coefficient_mJ_per_K2_per_mol_of_atoms": 1.14, "density_g_per_cm3": 9.03, "volume_Å3_per_atom": 21.26, "magnetic_order": "none", "formation_energy_with_spin_orbit_eV_per_atom": -0.39, "band_gap_with_spin_orbit_eV": 0.0, "states_at_fermi_level_with_spin_orbit_per_eV_per_atom": 0.49, "dimensions_of_bonding": 3, "is_polar": false, "nearest_neighbours_Å": {"Pd–Sb": 2.77, "Pd–Te": 2.81}, "neighbours": {"Pd": "3 Sb at 2.77 Å, 2 Pd at 2.78 and 2.92 Å and 3 Te at 2.81 Å", "Sb": "6 Pd at 2.77 Å", "Te": "6 Pd at 2.81 Å [distorted TePd₆ trigonal prism]"}, "lowest_mixture_of_other_formulas": [{"formula": "Pd2SbTe2", "space_group": "P6_3/mmc", "share_of_atoms": 0.625, "formation_energy_eV_per_atom": -0.38, "structure_is_by_analogy": true}, {"formula": "Pd2Sb", "space_group": "Cmc2_1", "share_of_atoms": 0.375, "formation_energy_eV_per_atom": -0.446, "structure_is_from": "the Materials Project"}], "energy_above_that_mixture_meV_per_atom": 7}, "notes_on_the_results": {"notes": ["Through its 3 Te, Pd shares a face with 1 Pd, and corners with 12 Pd (Pd–Te–Pd 95 to 129°). That count leaves out Sb.", "No lower state came from starting with parallel spins."]}, "run_times": {"relaxation_and_ground_state": ["r²SCAN single point, 4 runs (4 atoms): from 4 s (486 k-points, light settings) to 10 s (144 k-points, spin-polarised) on 4 vCPUs, summing to 29 s.", "r²SCAN relaxation, 2 runs (4 atoms, 5 steps): 10 s (567 k-points) and 29 s (3,072 k-points) on 4 vCPUs.", "r²SCAN single point with band energies (4 atoms, 700 k-points, bands at 218 k-points): 28 s on 4 vCPUs (Intel Xeon Platinum 8124M).", "r²SCAN single point with density of states (4 atoms, 1,960 k-points): 32 s on 4 vCPUs (AMD EPYC).", "r²SCAN+SOC single point with density of states (4 atoms, 1,960 k-points): 39 s on 4 vCPUs (Intel Xeon 6975P-C).", "Together these used 11 vCPU-minutes."]}}